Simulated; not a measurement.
{"formula": "Rb3Cl2F", "space_group": "Immm", "property": "Bader charges", "method": {"name": "r²SCAN+rVV10, with Bader's analysis of the density", "program": "our DFT code", "known_error": "In our tests on over 100 crystals, our DFT code's and VASP's mean charges of an element differed by 0.01 e in the median, and by about 0.3 e at most, in perchlorates, where our DFT code's match a calculation with all the electrons."}, "notes": ["A Bader charge is not an oxidation state: in a salt it's usually smaller, and in an alloy it also counts how the atoms share the space.", "Our own script averages the atoms' charges, and gives any maximum of the density on a bond between two like atoms of a non-metal or metalloid to those atoms.", "The remaining notes are on the crystal's structure and ground state.", "The gap of a halide in r²SCAN+rVV10 is typically 25 to 35% too narrow, by our tests."], "structure": {"cell": {"a": 4.33, "b": 6.325, "c": 13.302}, "sites": [["Rb", "2a", 0, 0, 0], ["Rb", "4i", 0, 0, 0.3592], ["Cl", "4j", 0.5, 0, 0.1747], ["F", "2d", 0.5, 0, 0.5]], "relaxed_in": "r²SCAN+rVV10", "starting_structure": "a calculated one from the Alexandria database"}, "values": {"mean_charges_e": {"Rb": 0.86, "Cl": -0.84, "F": -0.89}, "mean_basin_volumes_Å3": {"Rb": 28.1, "Cl": 37.5, "F": 21.5}}, "ground_state": {"method": "r²SCAN+rVV10", "program": "our DFT code", "energy_above_hull_meV_per_atom": 49, "magnetic_order": "none"}, "run_times": {"this_property": ["Our DFT code, r²SCAN+rVV10 single point with Bader charges (6 atoms, 192 k-points): 13 s on 4 vCPUs (Intel Xeon)."]}}